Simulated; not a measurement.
{"formula": "Dy2Co3Si5", "space_group": "C2/c", "property": "Bader charges", "method": {"name": "r²SCAN, with Bader's analysis of the density", "program": "our DFT code", "known_error": "In our tests on ten compounds of lanthanides with 4f in the core, our DFT code's charge on the lanthanide was 0.03 to 0.08 e higher than VASP's, and no other element's differed by more."}, "notes": ["Sites are numbered by element in the order of the structure's list, and are given only where an element's atoms differ by 0.05 e or more.", "A Bader charge is not an oxidation state: in a salt it's usually smaller, and in an alloy it also counts how the atoms share the space.", "Our own script averages the atoms' charges, and gives any maximum of the density on a bond between two like atoms of a non-metal or metalloid to those atoms.", "Electrons between the atoms, as in an electride, count as an atom's unless the density has a maximum there.", "The remaining notes are on the crystal's structure and ground state.", "Dy is calculated as trivalent, with its 4f electrons held in the core, so their moment and levels are left out. Its PAW file is pslibrary's, regenerated with an added f projector that was set by agreement with VASP.", "r²SCAN can give a metal moments that are too large, or that the real one lacks, and can choose the wrong order."], "values": {"mean_charges_e": {"Dy": 1.56, "Co": -0.76, "Si": -0.17}, "charges_of_unlike_sites_e": {"Co1": -0.44, "Co2": -0.91, "Si1": 0.11, "Si2": -0.24, "Si3": -0.1, "Si4": -0.31}, "mean_basin_volumes_Å3": {"Dy": 14.9, "Co": 13.9, "Si": 14.8}}, "structure": {"cell": {"a": 10.678, "b": 11.351, "c": 5.473, "beta": 118.67}, "sites": [["Dy", "8f", 0.2341, 0.1353, 0.236], ["Co", "4e", 0, 0.5041, 0.25], ["Co", "8f", 0.0992, 0.1378, 0.6276], ["Si", "4e", 0, 0.012, 0.25], ["Si", "4e", 0, 0.2685, 0.25], ["Si", "4e", 0, 0.7155, 0.25], ["Si", "8f", 0.1616, 0.4004, 0.1639]], "relaxed_in": "r²SCAN", "starting_structure": "a calculated one from the Materials Project"}, "ground_state": {"method": "r²SCAN", "program": "our DFT code", "energy_above_hull_meV_per_atom": 0, "magnetic_order_without_4f_moments": "antiferromagnetic"}, "run_times": {"this_property": ["Our DFT code, r²SCAN single point with Bader charges (40 atoms, 180 k-points, spin-polarised): 3.7 min on 16 vCPUs (AMD EPYC)."]}}